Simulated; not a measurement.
{"material": "amorphous Ga₉₄Hf₆ oxide", "nominal_atomic_percent": {"Ga": 37.15, "Hf": 2.37, "O": 60.47}, "how_its_cells_were_made": "The learned potential PET-MAD-S 1.6 cooled 6 melts of about 100 atoms (starting temperature 2900 to 3100 K) at 64 to 68 K/ps, with its pressure corrected to DFT's, to 45% of their starting temperature, and then to 300 K in a few ps. VASP, in r²SCAN+rVV10 without spin, then relaxed each glass's atoms and volume at 0 K. Springs kept the hot anions from pairing. So fast a quench leaves more disorder than a real glass has, and the composition may really crystallise or unmix.", "cell": "Number 3 of 6. One cell's values scatter about the glass's.", "atoms_in_the_cell": {"Ga": 38, "Hf": 2, "O": 61}, "structure": {"method": "A learned potential's quench, last relaxed in r²SCAN+rVV10 by our DFT code.", "cubic_cell_side_angstrom": 10.722, "positions_angstrom": {"Ga": [[7.92, 5.13, 8.65], [2.34, 1.9, 6.63], [10.01, 3.4, 6.94], [1.57, 5.19, 6.54], [1.13, 3.75, 1.04], [4.24, 8.05, 8.83], [4.96, 1.38, 0.84], [0.38, 0.55, 1.76], [1.31, 9.22, 10.36], [8.69, 8.63, 5.58], [8.52, 5.1, 1.34], [6.44, 9.65, 10.17], [8.91, 0.25, 10.57], [6.42, 6.95, 6.76], [0.19, 6.37, 2.03], [10.67, 0.46, 4.82], [5.79, 10.07, 6.65], [6.12, 3.62, 2.89], [4.71, 7.41, 0.87], [9.06, 5.66, 5.22], [1.8, 6.09, 9.91], [4.17, 3.83, 5.32], [3.86, 7.1, 5.32], [0.55, 7.89, 5.17], [3.64, 0.18, 8.75], [2.91, 9.98, 5.57], [5.7, 4.52, 0.13], [7.94, 1.64, 8.39], [10.05, 6.59, 7.81], [0.42, 1.5, 9.57], [9.29, 7.76, 10.56], [5.49, 3.94, 7.77], [6.75, 6.82, 3.51], [8.01, 0.65, 3.07], [3.34, 5.28, 2.52], [2.67, 1.93, 3.25], [2.25, 8.5, 2.68], [3.11, 3.07, 9.24]], "Hf": [[4.97, 9.8, 2.96], [7.58, 2.33, 5.6]], "O": [[2.74, 9.38, 9.24], [4.61, 7.63, 7.09], [9.2, 1.78, 7.0], [5.9, 3.58, 5.9], [9.72, 4.66, 8.2], [5.88, 7.92, 2.39], [2.29, 8.2, 5.76], [0.72, 7.58, 3.27], [5.79, 10.49, 1.02], [9.22, 0.62, 1.67], [5.7, 7.95, 10.13], [4.74, 5.6, 1.27], [3.21, 5.37, 5.8], [6.78, 0.91, 6.79], [8.44, 7.16, 4.28], [6.85, 10.15, 3.6], [0.47, 7.56, 10.34], [5.25, 9.86, 8.53], [3.93, 1.48, 10.04], [10.13, 8.09, 6.72], [2.85, 9.92, 3.69], [7.23, 3.32, 8.16], [9.2, 6.84, 1.44], [9.02, 1.16, 4.53], [1.07, 3.41, 6.53], [7.26, 0.58, 9.7], [7.31, 5.09, 2.77], [7.17, 8.74, 6.57], [8.26, 9.22, 10.7], [1.78, 4.15, 10.02], [1.14, 9.64, 1.44], [4.13, 1.09, 2.48], [1.79, 5.83, 1.26], [8.78, 6.83, 9.13], [7.49, 4.87, 10.57], [0.21, 5.95, 5.44], [2.4, 3.58, 2.37], [0.92, 1.24, 3.36], [10.25, 4.52, 1.74], [8.2, 6.17, 6.75], [3.65, 0.42, 6.92], [0.94, 1.92, 0.62], [3.68, 3.23, 7.4], [6.98, 2.22, 3.64], [8.97, 3.86, 5.39], [5.87, 2.97, 1.17], [1.21, 6.19, 8.07], [9.38, 1.94, 9.69], [5.73, 6.6, 5.03], [4.7, 4.0, 9.5], [3.41, 6.87, 9.98], [4.6, 4.3, 3.58], [1.33, 0.4, 5.98], [3.3, 6.9, 3.47], [1.89, 1.68, 8.54], [3.65, 8.77, 1.48], [6.15, 5.68, 8.12], [3.13, 2.35, 4.96], [4.79, 9.6, 5.14], [10.69, 10.43, 9.88], [10.1, 9.42, 4.62]]}}, "density": {"method": "The volume that VASP's r²SCAN+rVV10 gave after the learned potential's quench.", "known_error": "It was 4% from the measured density (root mean square) in 45 oxide glasses and dense films.", "g_per_cm3": 5.37}, "thermal_conductivity": {"method": "Calculated by the harmonic theory of Allen and Feldman, in r²SCAN+rVV10 without spin, by our plane-wave PAW DFT code. That relaxed the cell's atoms again at its volume, to 0.003 eV/Å, and found its force constants by perturbation theory, at 500 eV and Γ. They were interpolated to 4×4×4 wavevectors, with the long-ranged forces of the Born charges. A mode's diffusivity sums its couplings to the others by the heat flux, and we gave that sum's delta function a Gaussian's standard deviation of 1.1 meV, which is four spacings of the lower half of the modes. The modes have Bose–Einstein statistics, and the structure is frozen at every temperature. Anharmonicity, the long free paths of sound waves, any electrons' heat and a film's interfaces are left out.", "known_error": "It usually reads low, and it failed its check on films. For about 55 bulk oxide glasses at room temperature, it gave a median 0.8 of the measured value, and 0.65 to 1.1 for eight in ten. About a quarter of those were measured as diffusivities, which we multiplied by our own heat capacities. For 19 oxide and nitride films the median was 0.8 too, but that range was 0.5 to 1.6, and it predicted the changes between one laboratory's films no better than assuming none. In–Zn and In–Ga–Zn oxides read 0.45 to 0.75, and no oxide of Hf or Zr could be checked. Other temperatures are nearly unchecked, and the cold values can be much lower still, as Si₃N₄'s was at 100 K.", "at_300_k_w_per_m_k": 0.859, "along_x_y_and_z_at_300_k_w_per_m_k": [0.945, 0.816, 0.817], "by_temperature_w_per_m_k": {"100 K": 0.461, "150 K": 0.623, "200 K": 0.731, "250 K": 0.806, "300 K": 0.859, "400 K": 0.925, "500 K": 0.962, "600 K": 0.984}}, "dielectric_response": {"method": "Perturbation theory in r²SCAN+rVV10 by our DFT code, on a shifted 2×2×2 mesh, with the ions' part from the harmonic modes at Γ. One soft mode can dominate that part in a cell.", "known_error": "These weren't themselves checked against measurements. In 356 oxide cells both constants were a median 2% above those of a method in VASP, whose static constant erred by about 25% against measured oxides. That one was 1.6 to 1.8 times too high for five of nine films with much La or Zr, and only 0.4 to 0.6 of the four highest measured constants, those of Nb₂O₅, SrTa₂O₆, LaLuO₃ and a bismuth borate.", "electronic_dielectric_constant": 3.53, "static_dielectric_constant": 10.6, "mean_born_charges_e": {"Ga": 2.94, "Hf": 4.72, "O": -1.99}}, "run_times": ["r²SCAN+rVV10 relaxation, perturbation theory with a field and Allen–Feldman sums in our DFT code (101 atoms): 706 s on 16 vCPUs (AMD EPYC)."]}